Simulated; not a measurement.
{"formula": "BOS", "space_group": "P1", "property": "large polarons", "method": {"name": "r²SCAN+rVV10, by Fröhlich's model and Feynman's solution of it, from the band masses, the Born charges and the vibrations at Γ, with the response to a field in r²SCAN", "program": "dft", "known_error": "In our tests on six simple semiconductors and halides, the electrons' coupling lay within 20% of the value that follows from measurements in five (listed by Devreese, arXiv:cond-mat/0004497) and was half of it in CuCl (whose measured phonon we took from memory), and holes, edges of d or f bands and compounds of Pb, Bi or Po weren't tested."}, "notes": ["Masses are in electron masses, at the polar phonons' energy from each band edge, and α is the Fröhlich coupling. The model leaves out short-range forces, which can trap a carrier whatever its α.", "Here k is in the reciprocal vectors of the cell that is given.", "The remaining notes are on the crystal's structure and ground state.", "The gap in r²SCAN+rVV10 is typically 20 to 30% too narrow, by our tests."], "caution": "Some of these results are doubtful; see the notes after them.", "structure": {"cell": {"a": 4.812, "b": 4.706, "c": 5.121, "alpha": 68.97, "beta": 62.82, "gamma": 60.17}, "sites": [["B", "1a", 0, 0, 0], ["B", "1a", 0.4786, 0.0149, 0.0119], ["O", "1a", 0.2384, 0.8828, 0.1325], ["O", "1a", 0.7378, 0.8992, 0.1175], ["S", "1a", 0.0418, 0.3158, 0.6628], ["S", "1a", 0.4351, 0.3567, 0.6954]], "relaxed_in": "r²SCAN+rVV10", "starting_structure": "a calculated one from the Alexandria database"}, "values": {"electron_frohlich_coupling": null, "electron_polaron_binding_meV": null, "electron_polaron_mass_m_e": null, "hole_frohlich_coupling": 0.453, "hole_polaron_binding_meV": 51, "hole_polaron_mass_m_e": 0.98, "mean_longitudinal_polar_phonon_meV": 112}, "ground_state": {"method": "r²SCAN+rVV10", "program": "dft", "energy_above_hull_meV_per_atom": 86, "magnetic_order": "none"}, "notes_on_the_results": {"notes": ["ε∞ is 4.05 and ε₀ is 4.81, and 1/ε∞ − 1/ε₀, as a mean over directions, is 0.0400. The longitudinal polar modes that screen most lie between 72 and 166 meV.", "Electrons, at the zone-boundary point k = (0.5, 0, 0.5): the conductivity mass is 0.38, and α uses ⟨√m⟩² = 0.97. Summed over the polar modes, α is 0.51, and with a mean phonon of 105 meV the length √(ħ/2mω) is 6.1 Å. The polaron is bound by 53.3 meV, and its mass is 0.44. With the band's anisotropy, the coupling is taken to add to the polaron's mass as α = 0.85 would in a round band. By direction and band, the masses run from about 0.13 to 10 or more, so one mass stands for them only roughly. None of these numbers for the electrons counts as a value, since in r²SCAN+rVV10 another valley at the zone-boundary point k = (0.5, 0.5, 0), or a flat stretch of the band, lies within 0.05 eV of their edge, and the model leaves that out.", "Holes, at the zone-boundary point k = (0, 0.5, 0.5): the conductivity mass is 0.90, and α uses ⟨√m⟩² = 0.95. Summed over the polar modes, α is 0.45, and with a mean phonon of 111 meV the length √(ħ/2mω) is 6.0 Å. The polaron is bound by 50.7 meV, and its mass is 0.98.", "With so narrow a calculated gap, ε∞ and a light band's mass can be far off, and the polarons' values with them."]}, "run_times": {"this_property": ["r²SCAN+rVV10 finite-difference Γ-point phonons with their ground state (6 atoms, 180 k-points): 60 s on 16 vCPUs (Intel Xeon).", "r²SCAN DFPT permittivity and Born charges with their ground state (6 atoms, 180 k-points, further k-points of its own for the field's response): 66 s on 16 vCPUs (Intel Xeon).", "r²SCAN+rVV10 single point with band energies, 4 runs (6 atoms, 100 k-points): from 10 s (bands at 7 k-points) to 21 s (bands at 189 k-points) on 4 vCPUs (Intel Xeon), summing to 60 s.", "Together these used 38 vCPU-minutes."]}}